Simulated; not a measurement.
{"reaction": "Cu(hfac)(CO) → Cu(hfac) + CO", "what": "Loss of CO from carbonyl(hexafluoroacetylacetonato)copper as a neutral molecule, in the gas", "ligands": {"hfac": "hexafluoroacetylacetonato", "CO": "carbonyl"}, "about": "Each species is calculated as one uncharged molecule in vacuum, in its lowest form found, whatever its form in a real solid, liquid or vapour. Molecules are chosen to fill series, and some have never been made.", "series": ["Loss of L from Cu(hfac)L as a neutral molecule, in the gas", "Loss of CO from Cu(CO)Z as a neutral molecule, in the gas"], "method": {"program": "The DFT code, in Gaussian basis sets, with all electrons and scalar relativity (X2C).", "structures": "Shapes, conformers and spins were searched with the learned potential OrbMol-v2. The lowest few of each spin were then relaxed in PBE0-D3(BJ), which also gave the harmonic vibrations. That used x2c-TZVPPall on C and H, and the energies' basis on other atoms.", "energies": "Single points on those structures, each with a search for lower electronic states, in x2c-TZVPPall (quadruple zeta from K on) with added diffuse functions, and with no counterpoise correction. Open shells are unrestricted, and so is a singlet where that lowers it. Each species has the spin that is lowest in ωB97M-V, which is the main method. ωB97M(2) is a double hybrid. Its second-order term can fail badly for a partly filled d shell, above all in the first row.", "CCSD(T)": "On restricted Hartree–Fock orbitals, in x2c-TZVPPall, plus MP2's change on going to x2c-QZVPPall with added diffuse functions. Hf to Hg instead have cc-pwCVTZ-PP and cc-pwCVQZ-PP, with core potentials. The valence is correlated, with any shells just under it, and the rest is frozen. It isn't extrapolated to a complete basis.", "thermal_terms": "An ideal gas at 1 bar, of rigid rotors with PBE0-D3(BJ)'s unscaled harmonic vibrations. The entropy of modes under about 100 cm⁻¹ is damped by Grimme's formula. Only one conformer counts, so entropies and free energies of floppy molecules are rough. All the methods share these terms, and the spin–orbit shift.", "charges_and_bond_orders": "Intrinsic charges and spin populations come from the DFT code's own form of intrinsic atomic orbitals, and bond orders are Wiberg–Mayer indices in similar orbitals.", "spin_orbit_coupling": "Only degenerate radicals' first-order lowering is counted, from their PBE0 orbitals, or for a free atom from the DFT code's built-in PBE atom."}, "check_against_measurements": "On 25 measured binding enthalpies of neutral ligands (mostly CO on transition metals, and amines and ethers on group 13), ωB97M-V is off by a mean of 13 kJ/mol (12%), and misses the marks that were set beforehand. Its changes between like molecules are 52% off, and 23 of the 27 clear ones have the right sign. The other methods' mean errors are PBE0-D3(BJ) 14% (a miss), r²SCAN-D4 17% (a miss), ωB97M(2) 27% (a miss), CCSD(T) 9.9% on 18. CCSD(T)'s leaves out 2 cases with a free Cu atom or opposed spins, withheld by a rule made after this check showed that such values can be far off.", "check_of_the_search": "Of 139 random reactions that were searched again, with 2.5 times the effort and other random starts, 0 of 263 species and 2 of 32 saddles came out over 4 kJ/mol lower. The largest fall in a barrier was 41 kJ/mol (13%). The reaction enthalpies moved by a mean of 0.1 kJ/mol (0.04%). That leaves out 1 whose repeat hadn't ended.", "products_less_reactants": {"enthalpy_at_298_K_kJ_per_mol": {"ωB97M-V": 139.2, "PBE0-D3(BJ)": 161.1, "r²SCAN-D4": 201.6, "ωB97M(2)": 174.6, "CCSD(T)": 153.0}, "agreement": "The 5 values agree on its sign. They span 62 kJ/mol, or 45% of ωB97M-V's.", "its_parts_kJ_per_mol": {"ωB97M-V electronic energy": 145.5, "spin–orbit shift": 0.0, "PBE0-D3(BJ) zero-point energy": -7.9, "heating to 298 K": 1.6}, "PBE0-D3(BJ)_entropy_at_298_K_J_per_mol_K": 148, "ωB97M-V_Gibbs_energy_at_1_bar_kJ_per_mol": {"298 K": 95, "500 K": 64, "700 K": 33}, "D3(BJ)_dispersion's_part_of_PBE0's_value_kJ_per_mol": 4.2}, "the_broken_bond_in_PBE0-D3(BJ)": {"ligand": "CO", "distances_Å": {"Cu–C": 1.775}, "bond_order": 0.72, "relaxed_force_constant_N_per_m": 263, "ligand's_intrinsic_charge_e": -0.07, "ligand's_Bader_charge_e": -0.06, "electronic_energy_to_part_the_unrelaxed_fragments_kJ_per_mol": 181, "their_relaxation_afterwards_kJ_per_mol": {"the rest": -13, "the ligand": 0}}, "ceilings_on_the_rate": {"method": "A rough ceiling, as no path was searched: the equilibrium constant, times the rate at which the two products would rejoin if every collision of hard spheres 5 Å across did so, and at most kT/h. A barrier to rejoining, a change of spin or the need to line up makes the real rate lower, perhaps by powers of ten. It's the forward rate alone, in the high-pressure limit, so a small molecule at a reactor's pressure can be far slower, and a surface far faster. The rates aren't checked against measurements, and an error of 10 kJ/mol changes one 8-fold at 300 °C. The methods share their entropies, whose error can be tenfold too, and isn't in the spread.", "200 °C": {"log10_of_the_rate_per_s": {"ωB97M-V": 2.4, "PBE0-D3(BJ)": 0.0, "r²SCAN-D4": -4.5, "ωB97M(2)": -1.5, "CCSD(T)": 0.9}, "spread_across_methods_in_powers_of_ten": 6.9, "in_ωB97M-V": {"set_by": "the products' parting", "ΔH_kJ_per_mol": 138, "log10_of_the_prefactor_of_exp(−ΔH/RT)_per_s": 17.6}}, "300 °C": {"log10_of_the_rate_per_s": {"ωB97M-V": 5.1, "PBE0-D3(BJ)": 3.1, "r²SCAN-D4": -0.6, "ωB97M(2)": 1.9, "CCSD(T)": 3.8}, "spread_across_methods_in_powers_of_ten": 5.7, "in_ωB97M-V": {"set_by": "the products' parting", "ΔH_kJ_per_mol": 137, "log10_of_the_prefactor_of_exp(−ΔH/RT)_per_s": 17.5}}, "400 °C": {"log10_of_the_rate_per_s": {"ωB97M-V": 6.9, "PBE0-D3(BJ)": 5.2, "r²SCAN-D4": 2.1, "ωB97M(2)": 4.2, "CCSD(T)": 5.9}, "spread_across_methods_in_powers_of_ten": 4.8, "in_ωB97M-V": {"set_by": "the products' parting", "ΔH_kJ_per_mol": 136, "log10_of_the_prefactor_of_exp(−ΔH/RT)_per_s": 17.5}}}, "species": [{"species": "Cu(hfac)(CO)", "name": "carbonyl(hexafluoroacetylacetonato)copper", "formula": "C6HCuF6O3", "spin": "singlet", "starts_relaxed": {"by the learned potential": 40, "by DFT, until clearly higher": 3}, "in_PBE0-D3(BJ)": {"bonds_to_the_centre": [{"ligand": "hfac", "count": 1, "binds": "by 2 of its 2 possible donor atoms", "distances_Å": {"Cu–O": [1.942, 1.942]}, "sum_of_those_bonds'_orders": 0.4, "ligand's_intrinsic_charge_e": -0.77}, {"ligand": "CO", "count": 1, "distances_Å": {"Cu–C": 1.775}, "bond_order": 0.72, "relaxed_force_constant_N_per_m": 263, "ligand's_intrinsic_charge_e": -0.07}], "angles_degrees": {"C–Cu–O": [133], "O–Cu–O": [94]}, "centre's_charge_e": {"intrinsic": 0.83, "Bader": 0.8}, "dipole_moment_D": 2.34, "highest_filled_level_eV": -7.76, "orbital_gap_eV": 5.15, "zero_point_energy_kJ_per_mol": 197.7, "entropy_at_298_K_J_per_mol_K": 524, "strongest_harmonic_infrared_bands_[cm⁻¹,km/mol]": [[1198, 505], [1238, 488], [1281, 464], [1702, 438], [2222, 724]], "atoms_Å": "Cu 0.000 0.000 0.000; F 1.314 3.294 2.947; C 2.012 2.160 3.015; F 2.279 1.920 4.299; F 3.172 2.350 2.385; C 1.229 1.018 2.344; O 0.972 1.236 1.139; C 0.897 -0.098 3.109; C 0.191 -1.172 2.575; C -0.133 -2.365 3.492; F 0.326 -2.203 4.733; F -1.452 -2.541 3.562; F 0.408 -3.479 2.999; O -0.238 -1.316 1.408; H 1.196 -0.130 4.143; C -0.490 0.053 -1.706; O -0.800 0.086 -2.790"}}, {"species": "Cu(hfac)", "name": "(hexafluoroacetylacetonato)copper", "formula": "C5HCuF6O2", "spin": "singlet", "spins_tried": ["singlet", "triplet"], "starts_relaxed": {"by the learned potential": 30, "by DFT, until clearly higher": 4}, "in_PBE0-D3(BJ)": {"bonds_to_the_centre": [{"ligand": "hfac", "count": 1, "binds": "by 2 of its 2 possible donor atoms", "distances_Å": {"Cu–O": [1.897, 1.897]}, "sum_of_those_bonds'_orders": 0.55, "ligand's_intrinsic_charge_e": -0.76}], "angles_degrees": {"O–Cu–O": [110]}, "centre's_charge_e": {"intrinsic": 0.76, "Bader": 0.74}, "dipole_moment_D": 2.57, "highest_filled_level_eV": -7.0, "orbital_gap_eV": 4.3, "zero_point_energy_kJ_per_mol": 176.5, "entropy_at_298_K_J_per_mol_K": 475, "strongest_harmonic_infrared_bands_[cm⁻¹,km/mol]": [[1197, 508], [1225, 279], [1237, 415], [1288, 374], [1522, 434]], "atoms_Å": "Cu 0.000 0.000 0.000; F -2.976 2.127 3.443; C -1.777 1.558 3.316; F -1.729 0.519 4.149; F -0.861 2.445 3.707; C -1.475 1.092 1.879; O -0.338 0.563 1.779; C -2.459 1.305 0.907; C -2.400 0.966 -0.449; C -3.621 1.309 -1.325; F -4.114 0.197 -1.870; F -3.256 2.127 -2.312; F -4.604 1.901 -0.646; O -1.486 0.406 -1.107; H -3.364 1.785 1.241"}}, {"species": "CO", "name": "carbon monoxide", "formula": "CO", "smiles": "[C-]#[O+]", "spin": "singlet"}], "run_times": ["search over shapes, conformers and spins, with the learned potential OrbMol-v2, 3 runs (2 to 17 atoms): 11 to 88 s each on 4 vCPUs (AMD EPYC, Intel Xeon).", "PBE0-D3(BJ) relaxations and vibrations, in the DFT code, 2 runs (15 to 17 atoms): 491 to 642 s each on 8 vCPUs (AMD EPYC).", "single points in four functionals, with PBE0's charges and bond orders, in the DFT code, 2 runs (15 to 17 atoms): 223 to 517 s each on 8 vCPUs (AMD EPYC).", "PBE0-D3(BJ) relaxations and vibrations, in the DFT code (2 atoms): 6 s on 4 vCPUs (AMD EPYC).", "single points in four functionals, with PBE0's charges and bond orders, in the DFT code (2 atoms): 9 s on 4 vCPUs (AMD EPYC).", "CCSD(T) in a triple-zeta basis, and MP2 in a quadruple-zeta one, in the DFT code (17 atoms): 54 s on one H200.", "CCSD(T) in a triple-zeta basis, and MP2 in a quadruple-zeta one, in the DFT code (15 atoms): 38 s on one H100.", "CCSD(T) in a triple-zeta basis, and MP2 in a quadruple-zeta one, in the DFT code (2 atoms): 3 s on 4 vCPUs (AMD EPYC).", "PBE0-D3(BJ) single points of the two unrelaxed fragments, in the DFT code (15 atoms): 67 s on 8 vCPUs (AMD EPYC)."]}